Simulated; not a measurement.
{"formula": "Pr3Al4AmO12", "space_group": "C2", "property": "effective masses", "method": {"name": "r²SCAN without spin–orbit coupling or phonons, as the bare bands' conductivity masses, averaged over each edge's carriers at 300 K", "program": "Our DFT code and BoltzTraP2 26.3.1"}, "notes": ["A carrier's mass is the harmonic mean over directions.", "The distance to the next band is the least at one k-point, among the states within 0.1 eV of the edge.", "A density-of-states mass is that of one band with both spins which would hold as many carriers.", "Real 4f levels, which are left out, can lie within the gap, and then take the place of a band edge.", "The moments are held in their order, which a real crystal may have lost at 300 K. Another order, even of nearly the same energy, can halve or double a heavy mass.", "The calculated cell is nearly 4 copies of a smaller one. That folds the bands, so the next band can be the same one, brought from another wavevector.", "In reality an actinide's 5f bands are much changed by spin–orbit coupling and by correlation, which are left out, so the figures for any edge that is made of them are only a rough guide.", "The remaining notes are on the crystal's structure and ground state.", "Nearly all the compounds of Am from which the hull is built are copies of like elements' compounds, so a missing competing phase is likelier than usual.", "Pr is calculated as trivalent, with its 4f electrons held in the core, so their moment and levels are left out. Its PAW file is pslibrary's, regenerated with an added f projector that was set by agreement with VASP.", "Pr's filled 4f level can really lie above the anions' bands, and narrow the gap greatly.", "A partly filled 5f shell has several states in r²SCAN, and a calculation can end in one that is up to 0.1 eV per atom above the lowest, with another gap and another ranking of the magnetic orders. An order of the 5f electrons can distort a crystal far more here than it really does: in our tests it strained a cubic one by 3.5%. In our tests against measurement, r²SCAN bound trivalent americium too weakly, by about 0.8 eV for each Am atom, and tetravalent by 0.4. So it can make americium divalent where it really isn't.", "The ground state's moments on americium are the spins alone, without the orbital moments that spin–orbit coupling brings. In trivalent americium, the usual kind, the orbital moment cancels the spin, so americium may really have no moment.", "r²SCAN puts the filled 5f levels of americium too high and the empty ones too low, so the real gap may be much wider than r²SCAN's, as it was by 1.5 to 2 eV in our tests of three dioxides.", "The ground state's band edges weren't searched for again with spin–orbit coupling, so its gap with that may be too wide. The ground state's two gaps alone don't show whether spin–orbit coupling has inverted the bands.", "With spin–orbit coupling a gap in r²SCAN is usually too narrow, unless the bands are inverted, so it needn't be nearer the real one than the gap without.", "The ground state's values with spin–orbit coupling are our DFT code's without it, plus the changes that VASP finds in r²SCAN, since our DFT code can't add it with our PAW files that hold 4f electrons in the core.", "r²SCAN can choose the wrong magnetic order, or give one to a crystal that really has none."], "caution": "Some of these results are doubtful; see the notes after them.", "structure": {"cell": {"a": 9.194, "b": 5.365, "c": 9.201, "beta": 109.29}, "sites": [["Pr", "2a", 0, 0, 0], ["Pr", "4c", 0.2495, 0.4946, 0.251], ["Al", "4c", 0.1241, 0.9962, 0.3754], ["Al", "4c", 0.126, 0.4969, 0.8747], ["Am", "2b", 0, 0.5, 0.5], ["O", "2a", 0, 0.5478, 0], ["O", "2b", 0, 0.052, 0.5], ["O", "4c", 0.0107, 0.2449, 0.2367], ["O", "4c", 0.0139, 0.7423, 0.7329], ["O", "4c", 0.2352, 0.7449, 0.5137], ["O", "4c", 0.2383, 0.2502, 0.0148], ["O", "4c", 0.2465, 0.9452, 0.2483]], "relaxed_in": "r²SCAN", "starting_structure": "a guess, made by putting other elements into another crystal's structure, with its cell estimated from like compounds, by learned potentials and a fit to DFT's volumes"}, "values": {"electron_mass_mₑ": 8.8, "electron_masses_by_direction_mₑ": {"at 6° from a": 4.4, "along b": 14, "at 6° from the normal to the ab plane": 24}, "electron_density_of_states_mass_mₑ": 5.9, "effective_density_of_conduction_states_at_300_K_per_cm3": 3.6e+20, "distance_to_the_next_conduction_band_of_its_spin_eV": 2.93, "distance_to_the_conduction_bottom_of_the_other_spin_eV": 2.21, "hole_mass_mₑ": 3.0, "hole_masses_by_direction_mₑ": {"along b": 1.3, "at 5° from a": 5.0, "at 5° from the normal to the ab plane": 31}, "hole_density_of_states_mass_mₑ": 2.6, "effective_density_of_valence_states_at_300_K_per_cm3": 1e+20, "distance_to_the_next_valence_band_of_its_spin_eV": 0.14, "distance_to_the_valence_top_of_the_other_spin_eV": 1.78}, "ground_state": {"method": "r²SCAN", "program": "our DFT code", "energy_above_hull_meV_per_atom": 5, "magnetic_order_without_4f_moments": "ferromagnetic", "kind_of_order_is_decided_in_this_method": false}, "notes_on_the_results": {"notes": ["The gap of these bands, 0.35 eV, is well under HSE06's, 2.90, so their edges may be other states than the real ones, or have other shapes.", "The remaining notes are on the crystal's structure and ground state.", "The crystal's relaxation began in space group R32 with 20 atoms in the primitive cell, and didn't keep that symmetry.", "The magnetic order is undecided, since the lowest states are too close to rank with confidence."], "on_the_method": {"known_error": "We have no test on magnets or on bands as narrow as its electrons' and holes', whose masses depend strongly on the functional, and whose real carriers often hop as small polarons."}}, "run_times": {"this_property": ["Our DFT code, r²SCAN single point with band energies, 5 runs (20 atoms, 196 k-points, spin-polarised): from 32 s (bands at 78 k-points) to 72 s (bands at 320 k-points) on 16 vCPUs (AMD EPYC), summing to 4.4 min.", "BoltzTraP2, band interpolation and Boltzmann transport (20 atoms, 3 bands, 430 irreducible k-points): 9 s on 4 vCPUs (AMD EPYC).", "Together these used 72 vCPU-minutes."]}}